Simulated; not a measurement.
{"formula": "CuSbS2", "space_group": "Pnma", "property": "band gap under pressure", "method": {"name": "r²SCAN+rVV10, from cells of slightly less and more volume with the shape and atoms relaxed, at 0 K", "program": "dft", "known_error": "In our tests of r²SCAN on nine mostly stiff crystals without moments, the gap's dE/d ln V was on average 1.0 eV from the measured one and its dE/dP 7 meV per GPa, though a soft crystal's error per GPa can be many times that."}, "notes": ["Its molecules, chains or layers are only weakly bound to one another, so the modulus, and any slope per GPa, is rough.", "The slopes leave out spin–orbit coupling, which can change them.", "The remaining notes are on the crystal's structure and ground state.", "A crystal with this formula and space group has been made, but this one began from another, predicted structure, and needn't have the same arrangement of atoms.", "r²SCAN+rVV10 puts Cu's and Ag's filled d levels too high, so such a compound's gap is typically 0.6 to 1.1 eV too narrow, and can close."], "caution": "Some of these results are doubtful; see the notes after them.", "structure": {"cell": {"a": 14.874, "b": 3.859, "c": 6.198}, "sites": [["Cu", "4c", 0.0408, 0.25, 0.0852], ["Sb", "4c", 0.37, 0.25, 0.9823], ["S", "4c", 0.0196, 0.25, 0.7254], ["S", "4c", 0.1822, 0.25, 0.2279]], "relaxed_in": "r²SCAN+rVV10", "starting_structure": "a calculated one from the Alexandria database"}, "values": {"gap_slope_with_pressure_meV_per_GPa": null, "gap_slope_with_log_volume_eV": null, "least_direct_gap_slope_with_log_volume_eV": null, "hydrostatic_bulk_modulus_GPa": 28.4}, "measured": ["Measured: bulk modulus 49 GPa (single crystal, synchrotron single-crystal XRD in neon)."], "ground_state": {"method": "r²SCAN+rVV10", "program": "dft", "energy_above_hull_meV_per_atom": 99, "band_gap_eV": 0.96, "band_gap_with_spin_orbit_eV": 0.92, "magnetic_order": "none"}, "notes_on_the_results": {"notes": ["With 2% less and more volume (steps of 0.02 in ln V), and the shape and atoms relaxed, the pressure changes by +0.61 and −0.53 GPa, which is a bulk modulus of 28.4 GPa. Each 1% of volume changes a by 0.78%, b by 0.09% and c by 0.13%.", "The r²SCAN+rVV10 gap changes by −109 meV when squeezed and by +85 meV when stretched. Those make no single slope. The squeezed side alone gives a dE/d ln V of 5.44 eV and the stretched side 4.25, and neither counts as a result.", "The least direct gap changes by −99 meV when squeezed and by +45 meV when stretched. Those make no single slope. The squeezed side alone gives a dE/d ln V of 4.95 eV and the stretched side 2.24, and neither counts as a result.", "In this method a strain lowers the structure's energy, so it is mechanically unstable, and these results are for it with its symmetry kept.", "The remaining notes are on the crystal's structure and ground state.", "Another structure of this formula, a measured one (COD 9009503) in space group Pnma too but with its atoms arranged differently, lies 97 meV per atom below the crystal."]}, "run_times": {"this_property": ["r²SCAN+rVV10 relaxation in a fixed cell, 8 runs (16 atoms, 112 k-points): from 9 s (3 steps) to 39 s (5 steps) on 16 vCPUs, summing to 2.8 min.", "r²SCAN+rVV10 single point with band energies, 3 runs (16 atoms, bands at 38 k-points): from 6 s (24 k-points) to 10 s (80 k-points) on 16 vCPUs (AMD EPYC), summing to 24 s.", "Together these used 51 vCPU-minutes."]}}